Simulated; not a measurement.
{"material": "ScB₁₂ on Ge(110)", "family": "metallic compounds on silicon and germanium", "design": {"semiconductor": "Ge", "face": "(110)", "contact": "ScB12"}, "name": "ScB₁₂ on Ge(110)", "semiconductor": "Ge", "semiconductor_face": "(110)", "contact": "ScB12", "contact_structure": "relaxed from COD 1511397", "contact_space_group": "Fm-3m", "spin": "none, so any magnetic order is left out", "terminating_element": null, "segregated_element": null, "method": "Periodic cells of alternating semiconductor and contact, each with two interfaces and its own orientation of the contact, which takes the strain. The learned potential PET-MAD chose each cell's endings and arrangement. Our DFT code then relaxed all but the semiconductor's middle in r²SCAN (PAW, 480 eV). A barrier joins r²SCAN's Fermi level to the bulk's HSE06 band edges through the electrostatic potential in that middle, with spin–orbit coupling in the valence edge. It and the interface energy are means of the cell's two interfaces. The interface energy is against the bulk semiconductor and the strained contact, whose strain energy is the learned potential's, at the chemical potentials given, and against the pure element for any added atoms. A relaxation has settled once its forces are under 0.12 eV/Å and the next step promises under 0.03 eV, or once they are under 0.35 eV/Å and two steps have gained under 0.03 eV.", "check_against_measurements": {"summary": "This method failed its comparison with measurements on such contacts. Against published barriers of 12 compound contacts on Si and Ge, half of them sputtered nitrides and most with one reading, it was 0.30 eV off (root mean square). The difference between two contacts was 0.36 eV off, which is worse than the 0.26 eV of predicting none, and had the right sign in only 7 of 18 pairs that differ by 0.2 eV or more. Three of the nitrides, including the worst miss, had an amorphous layer at the interface, which the calculation lacks, but it fails without them too. SiGe and interface energies are unchecked. So these values are this method's, and aren't known to be a real contact's.", "properties": {}}, "known_limit": "In the comparison with measurements, six of the seven contacts on Ge whose electron barriers were calculated under 0.35 eV measure 0.49 to 0.60 eV. So a low calculated electron barrier on Ge, or a high one for holes, is probably not a real contact's.", "notes": ["with one cell, the barrier is that of the arrangement found, and another search could give a different one", "every interface is clean and at 0 K; the search lets the outer 3 to 4 Å of each crystal mix, which for a reactive metal can take up most or all of the contact, as that may be only 11 Å thick", "the search is short and can miss the lowest arrangement, and the barriers have no image lowering or band bending", "the k-mesh is shifted to leave out the zone's centre, so states at a band's very edge aren't sampled; a negative barrier means that the Fermi level lies in the band, and its size is rough", "VASP supplied the band edges' small steps from the k-mesh to the true extrema, and the spin–orbit shift"], "caution": "Some of these results are doubtful; see the notes after them.", "electron_barrier_eV": 0.54, "hole_barrier_eV": 0.11, "hse06_band_gap_eV": 0.65, "interface_energy_J_per_m2": 1.16, "values_are": "means over the cells", "cells_without_a_result": 0, "barrier_standard_error_eV": 0.31, "barrier_standard_error_is": "from the difference between a cell's two interfaces", "chemical_potentials_against_the_elements_eV": {"Ge": 0.0, "Sc": -1.49, "B": -0.12}, "cells": [{"contact_face": "(110)", "contact_strains_percent": [-6.0, -6.0], "area_angstrom2": 68.3, "formula": "B116Ge84Sc12", "electron_barrier_eV": 0.54, "hole_barrier_eV": 0.11, "interface_energy_J_per_m2": 1.16, "rough_electron_barriers_at_the_semiconductors_upper_and_lower_faces_from_the_field_in_its_middle_eV": [0.23, 0.85], "k_mesh": [4, 4, 1], "largest_force_eV_per_angstrom": 0.123, "relaxation_settled": true, "thickest_mixed_layer_angstrom": 1.3, "contact_atoms": 128, "contact_atoms_over_3.6_angstrom_from_the_semiconductors": 82, "structure_from_the_learned_potential": {"lattice_angstrom": [[4.013, 5.676, 0.0], [-8.027, 5.676, 0.0], [-0.767, -2.276, 42.12]], "species": ["B", "B", "B", "B", "B", "B", "B", "B", "B", "B", "B", "B", "B", "B", "B", "B", "B", "B", "B", "B", "B", "B", "Sc", "Sc", "B", "B", "B", "B", "B", "B", "B", "B", "B", "B", "B", "Ge", "B", "Sc", "Ge", "Ge", "Ge", "Ge", "Ge", "Ge", "Ge", "Ge", "Ge", "Ge", "Ge", "Ge", "Ge", "Ge", "Ge", "Ge", "Ge", "Ge", "Ge", "Ge", "Ge", "Ge", "Ge", "Ge", "Ge", "Ge", "Ge", "Ge", "Ge", "Ge", "Ge", "Ge", "Ge", "Ge", "Ge", "Ge", "Ge", "Ge", "Ge", "Ge", "Ge", "Ge", "Ge", "Ge", "Ge", "Ge", "Ge", "Ge", "Ge", "Ge", "Ge", "Ge", "Ge", "Ge", "Ge", "Ge", "Ge", "Ge", "Ge", "Ge", "Ge", "Ge", "Ge", "Ge", "Ge", "Ge", "Ge", "Ge", "Ge", "Ge", "Ge", "Ge", "Ge", "Ge", "Ge", "Ge", "Ge", "Ge", "Ge", "Ge", "Ge", "Ge", "Ge", "Sc", "B", "B", "B", "B", "B", "B", "B", "B", "B", "B", "Sc", "Sc", "B", "B", "B", "B", "B", "B", "B", "B", "B", "B", "B", "B", "B", "B", "B", "B", "B", "B", "B", "B", "B", "B", "B", "B", "Sc", "Sc", "B", "B", "B", "B", "B", "B", "B", "B", "B", "B", "B", "B", "B", "B", "B", "B", "B", "B", "B", "B", "B", "B", "B", "B", "Sc", "Sc", "B", "B", "B", "B", "B", "B", "B", "B", "B", "B", "B", "B", "B", "B", "B", "B", "B", "B", "B", "B", "B", "B", "B", "B", "Sc", "Sc"], "cartesian_positions_angstrom": [[-0.358, 5.874, -16.881], [-6.779, 4.778, -16.78], [-0.097, 0.218, -16.807], [-2.741, 2.448, -16.813], [-1.366, 7.206, -16.514], [0.21, 3.059, -16.772], [-4.158, 6.087, -16.574], [-4.337, 3.004, -16.422], [-3.885, 8.892, -16.491], [2.638, 4.206, -16.472], [-5.532, 5.351, -15.951], [-0.131, 1.636, -15.996], [-0.366, 4.444, -15.966], [-1.334, 2.888, -15.988], [-2.627, 6.485, -15.749], [0.249, 7.13, -15.877], [-4.21, 4.491, -15.5], [-3.89, 7.488, -15.474], [-3.983, 10.33, -15.592], [1.236, 3.926, -15.511], [1.304, 2.246, -15.444], [-5.439, 6.917, -15.426], [2.299, 6.087, -14.986], [-2.167, 8.979, -14.732], [-2.766, 5.056, -14.784], [-1.468, 4.053, -14.71], [-5.768, 5.667, -14.275], [0.231, 1.5, -14.278], [0.138, 4.504, -14.235], [-2.961, 6.619, -14.053], [-7.501, 5.388, -13.99], [-4.67, 6.931, -13.838], [1.017, 3.023, -13.883], [-4.092, 5.235, -13.675], [-0.741, 2.898, -13.657], [0.137, 6.804, -13.726], [-1.716, 7.273, -13.164], [-1.632, 5.052, -12.508], [-5.54, 8.259, -12.502], [-2.213, 2.343, -12.227], [-3.957, 10.076, -12.183], [-4.048, 4.182, -11.848], [-2.05, 8.569, -11.681], [-5.99, 7.187, -10.247], [-0.049, 5.464, -10.191], [-7.984, 5.706, -10.118], [1.939, 6.921, -10.037], [-3.983, 5.751, -9.943], [-1.915, 7.063, -9.776], [-6.018, 8.506, -8.109], [-2.003, 2.798, -8.076], [-4.02, 9.974, -8.073], [-0.007, 4.251, -8.061], [-3.997, 4.254, -8.0], [-2.014, 8.582, -7.917], [-2.007, 7.095, -6.02], [-6.02, 7.095, -6.02], [2.007, 7.095, -6.02], [-4.013, 5.676, -6.02], [-8.027, 5.676, -6.02], [0.0, 5.676, -6.02], [-4.013, 4.257, -4.013], [-4.013, 9.932, -4.013], [0.0, 4.257, -4.013], [-2.007, 8.514, -4.013], [-6.02, 8.514, -4.013], [-2.007, 2.838, -4.013], [-2.007, 7.095, -2.007], [-6.02, 7.095, -2.007], [2.007, 7.095, -2.007], [-4.013, 5.676, -2.007], [-8.027, 5.676, -2.007], [0.0, 5.676, -2.007], [-4.013, 4.257, 0.0], [-4.013, 9.932, 0.0], [0.0, 4.257, 0.0], [-2.007, 8.514, 0.0], [-6.02, 8.514, 0.0], [-2.007, 2.838, 0.0], [-2.007, 7.095, 2.007], [-6.02, 7.095, 2.007], [2.007, 7.095, 2.007], [-4.013, 5.676, 2.007], [-8.027, 5.676, 2.007], [0.0, 5.676, 2.007], [-4.013, 4.257, 4.013], [-4.013, 9.932, 4.013], [0.0, 4.257, 4.013], [-2.007, 8.514, 4.013], [-6.02, 8.514, 4.013], [-2.007, 2.838, 4.013], [-2.007, 7.095, 6.02], [-6.02, 7.095, 6.02], [2.007, 7.095, 6.02], [-4.013, 5.676, 6.02], [-8.027, 5.676, 6.02], [0.0, 5.676, 6.02], [-0.008, 4.241, 8.023], [-2.024, 2.833, 8.026], [-4.003, 9.944, 8.034], [-4.021, 4.266, 8.044], [-6.008, 8.519, 8.032], [-2.008, 8.511, 8.04], [1.98, 7.011, 9.987], [-0.055, 5.634, 10.044], [-7.983, 5.696, 10.042], [-4.009, 5.692, 10.064], [-2.01, 7.112, 10.073], [-5.997, 7.144, 10.072], [-2.039, 2.7, 11.995], [-0.061, 4.204, 12.044], [-3.959, 9.993, 12.068], [-4.025, 4.264, 12.074], [2.036, 2.924, 12.06], [-2.02, 8.535, 12.088], [2.023, 6.839, 14.048], [-7.915, 5.742, 14.062], [-0.071, 5.59, 14.082], [-4.161, 5.847, 14.136], [-1.916, 7.26, 14.176], [-6.01, 7.431, 14.2], [-2.384, 3.898, 14.453], [-4.937, 8.39, 15.709], [-4.482, 9.981, 15.741], [-0.64, 4.615, 15.787], [-4.366, 4.405, 15.839], [-1.397, 8.538, 15.86], [-0.908, 3.016, 16.005], [-2.228, 1.937, 16.015], [-3.683, 2.822, 16.139], [-7.371, 5.45, 16.145], [-6.047, 4.444, 16.2], [-2.815, 6.462, 16.834], [1.259, 3.722, 16.828], [1.896, 6.264, 17.292], [0.492, 1.037, 17.324], [3.337, 5.14, 17.334], [-0.98, 2.111, 17.392], [-4.851, 7.926, 17.338], [-0.742, 5.005, 17.462], [-0.687, 7.989, 17.434], [-4.964, 4.934, 17.481], [-3.547, 3.977, 17.462], [-2.086, 8.98, 17.495], [-6.259, 7.334, 18.232], [-0.781, 6.577, 18.299], [-4.864, 6.402, 18.238], [0.634, 5.699, 18.282], [-2.246, 4.54, 18.315], [-3.429, 8.414, 18.269], [-4.76, 9.421, 18.332], [-0.948, 3.513, 18.396], [-0.825, 0.805, 18.412], [-4.781, 3.599, 18.563], [1.82, 3.181, 19.036], [-2.182, 6.036, 19.123], [-3.492, 6.945, 19.139], [0.504, 4.151, 19.004], [-2.803, 2.201, 19.375], [-6.841, 5.05, 19.345], [-4.859, 6.426, 20.023], [-0.688, 3.717, 20.185], [-4.926, 9.291, 20.105], [-0.881, 6.491, 20.127], [-6.195, 7.474, 20.046], [-2.169, 4.646, 20.125], [-3.481, 8.4, 20.053], [0.503, 5.425, 20.159], [-0.862, 0.826, 20.093], [-4.728, 3.572, 20.224], [3.24, 5.015, 20.944], [-0.927, 7.81, 21.138], [0.583, 1.223, 20.932], [-3.434, 4.254, 21.126], [-0.717, 2.286, 21.019], [-4.875, 5.106, 21.006], [1.82, 5.91, 21.026], [-2.21, 8.878, 20.989], [-4.812, 7.828, 21.026], [-0.891, 5.132, 21.16], [-2.158, 1.762, 21.798], [-6.193, 4.598, 21.931], [-7.496, 5.51, 21.934], [-3.471, 2.693, 21.75], [-2.9, 6.541, 21.677], [1.241, 3.594, 21.804], [3.118, 4.976, 22.679], [-0.628, 7.973, 22.936], [-0.81, 2.307, 22.746], [-4.808, 5.094, 22.788], [1.796, 5.987, 22.766], [-2.153, 8.791, 22.756], [0.565, 1.366, 22.659], [-3.484, 3.95, 22.92], [-1.065, 5.276, 22.901], [-4.766, 7.728, 22.769], [-0.648, 3.739, 23.586], [-5.051, 6.358, 23.833], [0.504, 5.394, 23.621], [-3.5, 8.424, 23.607], [-0.62, 6.62, 23.947], [-4.993, 9.258, 23.557], [-2.169, 4.387, 23.906], [-6.247, 7.505, 23.671], [-0.729, 0.777, 23.606], [-4.903, 3.722, 23.814], [-2.156, 6.033, 24.254], [1.707, 3.232, 24.59], [0.444, 4.185, 24.867], [-3.542, 6.882, 24.239], [-6.953, 4.942, 24.324], [-2.674, 2.143, 24.265]]}, "structure_relaxed_in_r2scan": {"lattice_angstrom": [[4.013, 5.676, 0.0], [-8.027, 5.676, 0.0], [-0.739, -2.309, 42.099]], "species": ["B", "B", "B", "B", "B", "B", "B", "B", "B", "B", "B", "B", "B", "B", "B", "B", "B", "B", "B", "B", "B", "B", "Sc", "Sc", "B", "B", "B", "B", "B", "B", "B", "B", "B", "B", "B", "Ge", "B", "Sc", "Ge", "Ge", "Ge", "Ge", "Ge", "Ge", "Ge", "Ge", "Ge", "Ge", "Ge", "Ge", "Ge", "Ge", "Ge", "Ge", "Ge", "Ge", "Ge", "Ge", "Ge", "Ge", "Ge", "Ge", "Ge", "Ge", "Ge", "Ge", "Ge", "Ge", "Ge", "Ge", "Ge", "Ge", "Ge", "Ge", "Ge", "Ge", "Ge", "Ge", "Ge", "Ge", "Ge", "Ge", "Ge", "Ge", "Ge", "Ge", "Ge", "Ge", "Ge", "Ge", "Ge", "Ge", "Ge", "Ge", "Ge", "Ge", "Ge", "Ge", "Ge", "Ge", "Ge", "Ge", "Ge", "Ge", "Ge", "Ge", "Ge", "Ge", "Ge", "Ge", "Ge", "Ge", "Ge", "Ge", "Ge", "Ge", "Ge", "Ge", "Ge", "Ge", "Ge", "Sc", "B", "B", "B", "B", "B", "B", "B", "B", "B", "B", "Sc", "Sc", "B", "B", "B", "B", "B", "B", "B", "B", "B", "B", "B", "B", "B", "B", "B", "B", "B", "B", "B", "B", "B", "B", "B", "B", "Sc", "Sc", "B", "B", "B", "B", "B", "B", "B", "B", "B", "B", "B", "B", "B", "B", "B", "B", "B", "B", "B", "B", "B", "B", "B", "B", "Sc", "Sc", "B", "B", "B", "B", "B", "B", "B", "B", "B", "B", "B", "B", "B", "B", "B", "B", "B", "B", "B", "B", "B", "B", "B", "B", "Sc", "Sc"], "cartesian_positions_angstrom": [[-0.382, 5.891, -16.877], [-6.816, 4.765, -16.751], [-0.076, 0.258, -16.808], [-2.781, 2.473, -16.829], [-1.411, 7.215, -16.516], [0.154, 3.104, -16.762], [-4.156, 6.04, -16.481], [-4.38, 3.028, -16.42], [-3.95, 8.896, -16.506], [2.559, 4.207, -16.443], [-5.574, 5.349, -15.922], [-0.172, 1.666, -15.991], [-0.42, 4.461, -15.938], [-1.377, 2.929, -16.018], [-2.654, 6.523, -15.683], [0.204, 7.15, -15.88], [-4.268, 4.486, -15.455], [-3.941, 7.503, -15.483], [-4.03, 10.349, -15.625], [1.192, 3.94, -15.471], [1.254, 2.258, -15.369], [-5.488, 6.924, -15.371], [2.27, 6.147, -14.949], [-2.232, 8.962, -14.631], [-2.805, 5.068, -14.763], [-1.522, 4.043, -14.693], [-5.816, 5.694, -14.225], [0.163, 1.534, -14.25], [0.075, 4.536, -14.204], [-3.006, 6.605, -13.986], [-7.538, 5.4, -13.975], [-4.702, 6.941, -13.806], [0.966, 3.056, -13.826], [-4.132, 5.233, -13.667], [-0.787, 2.906, -13.6], [0.082, 6.788, -13.71], [-1.752, 7.253, -13.13], [-1.629, 5.041, -12.413], [-5.573, 8.276, -12.456], [-2.263, 2.338, -12.204], [-3.978, 10.071, -12.148], [-4.084, 4.147, -11.846], [-2.081, 8.564, -11.636], [-6.001, 7.179, -10.22], [-0.027, 5.478, -10.157], [-7.997, 5.711, -10.091], [1.942, 6.956, -10.001], [-3.988, 5.736, -9.946], [-1.926, 7.057, -9.755], [-6.021, 8.51, -8.095], [-2.008, 2.817, -8.048], [-4.023, 9.97, -8.058], [-0.013, 4.254, -8.039], [-4.003, 4.254, -7.998], [-2.021, 8.581, -7.906], [-2.007, 7.095, -6.02], [-6.02, 7.095, -6.02], [2.007, 7.095, -6.02], [-4.013, 5.676, -6.02], [-8.027, 5.676, -6.02], [0.0, 5.676, -6.02], [-4.013, 4.257, -4.013], [-4.013, 9.932, -4.013], [0.0, 4.257, -4.013], [-2.007, 8.514, -4.013], [-6.02, 8.514, -4.013], [-2.007, 2.838, -4.013], [-2.007, 7.095, -2.007], [-6.02, 7.095, -2.007], [2.007, 7.095, -2.007], [-4.013, 5.676, -2.007], [-8.027, 5.676, -2.007], [0.0, 5.676, -2.007], [-4.013, 4.257, 0.0], [-4.013, 9.932, 0.0], [0.0, 4.257, 0.0], [-2.007, 8.514, 0.0], [-6.02, 8.514, 0.0], [-2.007, 2.838, 0.0], [-2.007, 7.095, 2.007], [-6.02, 7.095, 2.007], [2.007, 7.095, 2.007], [-4.013, 5.676, 2.007], [-8.027, 5.676, 2.007], [0.0, 5.676, 2.007], [-4.013, 4.257, 4.013], [-4.013, 9.932, 4.013], [0.0, 4.257, 4.013], [-2.007, 8.514, 4.013], [-6.02, 8.514, 4.013], [-2.007, 2.838, 4.013], [-2.007, 7.095, 6.02], [-6.02, 7.095, 6.02], [2.007, 7.095, 6.02], [-4.013, 5.676, 6.02], [-8.027, 5.676, 6.02], [0.0, 5.676, 6.02], [-0.011, 4.238, 8.016], [-2.028, 2.832, 8.014], [-3.999, 9.947, 8.027], [-4.021, 4.268, 8.031], [-6.008, 8.522, 8.023], [-2.007, 8.511, 8.029], [1.973, 7.0, 9.951], [-0.059, 5.615, 10.036], [-7.987, 5.701, 10.025], [-4.008, 5.702, 10.03], [-2.0, 7.109, 10.043], [-5.999, 7.153, 10.051], [-2.034, 2.666, 11.958], [-0.063, 4.19, 12.037], [-3.958, 10.015, 12.04], [-4.003, 4.26, 12.011], [2.05, 2.927, 12.036], [-2.022, 8.549, 12.031], [2.008, 6.807, 14.02], [-7.889, 5.783, 14.02], [-0.107, 5.618, 14.048], [-4.14, 5.82, 14.057], [-1.932, 7.273, 14.108], [-5.962, 7.407, 14.149], [-2.383, 3.827, 14.43], [-4.881, 8.347, 15.689], [-4.322, 9.921, 15.677], [-0.727, 4.684, 15.774], [-4.405, 4.388, 15.747], [-1.416, 8.539, 15.799], [-0.938, 3.088, 16.076], [-2.226, 1.959, 15.986], [-3.703, 2.84, 16.112], [-7.395, 5.487, 16.125], [-6.097, 4.416, 16.136], [-2.826, 6.444, 16.78], [1.297, 3.755, 16.744], [1.902, 6.224, 17.279], [0.482, 1.088, 17.284], [3.294, 5.136, 17.272], [-0.97, 2.08, 17.343], [-4.842, 7.905, 17.322], [-0.812, 5.063, 17.434], [-0.675, 8.023, 17.428], [-5.022, 4.95, 17.419], [-3.604, 3.952, 17.469], [-2.12, 8.958, 17.455], [-6.259, 7.34, 18.178], [-0.726, 6.6, 18.264], [-4.894, 6.384, 18.225], [0.63, 5.656, 18.223], [-2.262, 4.475, 18.28], [-3.434, 8.42, 18.272], [-4.764, 9.417, 18.261], [-0.926, 3.51, 18.293], [-0.837, 0.812, 18.387], [-4.882, 3.656, 18.545], [1.848, 3.16, 18.99], [-2.118, 5.976, 19.063], [-3.436, 6.882, 18.998], [0.539, 4.108, 18.952], [-2.82, 2.201, 19.38], [-6.851, 5.05, 19.294], [-4.681, 6.502, 20.069], [-0.63, 3.729, 20.145], [-4.857, 9.263, 20.041], [-0.765, 6.514, 20.042], [-6.15, 7.424, 20.001], [-2.167, 4.517, 20.051], [-3.499, 8.176, 20.091], [0.499, 5.342, 20.134], [-0.852, 0.82, 20.074], [-4.944, 3.712, 20.215], [3.255, 4.972, 20.891], [-0.767, 7.829, 21.023], [0.619, 1.234, 20.886], [-3.418, 4.087, 21.033], [-0.689, 2.29, 20.963], [-4.685, 5.161, 21.063], [1.83, 5.857, 20.983], [-2.215, 8.646, 21.054], [-4.845, 7.849, 21.07], [-0.944, 5.16, 21.075], [-2.077, 1.697, 21.807], [-6.131, 4.538, 21.63], [-7.43, 5.46, 21.773], [-3.376, 2.602, 21.83], [-2.83, 6.478, 21.685], [1.268, 3.564, 21.725], [3.211, 4.957, 22.658], [-0.615, 7.969, 22.925], [-0.711, 2.289, 22.692], [-4.973, 4.959, 22.837], [1.834, 5.903, 22.73], [-2.123, 8.964, 22.818], [0.618, 1.27, 22.653], [-3.493, 3.895, 22.911], [-1.052, 5.243, 22.86], [-4.698, 7.7, 22.814], [-0.614, 3.716, 23.562], [-5.058, 6.315, 23.801], [0.515, 5.344, 23.582], [-3.494, 8.511, 23.656], [-0.615, 6.59, 23.903], [-5.014, 9.244, 23.557], [-2.164, 4.366, 23.867], [-6.23, 7.504, 23.672], [-0.737, 0.779, 23.584], [-4.844, 3.655, 23.908], [-2.167, 6.022, 24.224], [1.721, 3.218, 24.607], [0.445, 4.168, 24.864], [-3.547, 6.906, 24.138], [-6.93, 5.008, 24.421], [-2.646, 2.105, 24.232]]}}], "notes_on_the_results": {"notes": ["the chemical potentials given are in the middle of the range that the two crystals allow; the search could add or remove atoms at those, as if from a reservoir, and the interface energy includes what that gained; had the two crystals been their only source, with pure elements left over, the same cells would give about 1.6 J/m², or less if those elements reacted in turn", "at electron barriers under 0.28 eV the Fermi level is inside r²SCAN's own conduction band, whose electrons may hold the barrier up", "at hole barriers under 0.02 eV the Fermi level is inside r²SCAN's own valence band, whose holes may hold the barrier up"]}, "run_times": ["structure search with the learned potential PET-MAD (212 atoms): 1,250 s on 16 vCPUs (AMD EPYC).", "r²SCAN relaxation in our DFT code (212 atoms): 506 s on 16 vCPUs (AMD EPYC).", "r²SCAN single point in our DFT code (212 atoms): 391 s on 60 vCPUs (AMD EPYC)."]}